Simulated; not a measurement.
{"formula": "La4Mg5Sn6", "space_group": "Cmc2_1", "property": "electric field gradients and quadrupole couplings", "method": {"name": "r²SCAN", "program": "dft", "known_error": "In our tests on 74 crystals, 83 quadrupole couplings of various elements lay typically 10% from the measured ones, and within 25% four times in five, though small ones can be far off."}, "notes": ["The gradients are for atoms at rest. Vzz is the tensor's principal value of largest size. A coupling is the size of eQVzz/h, for the isotope's tabulated quadrupole moment Q (Stone, IAEA, INDC(NDS)-0833, 2021). A site's number counts its element's sites in the structure's order.", "Spin–orbit coupling is left out, which can move the gradients at and beside Sn. In our tests it moved some heavy elements' by next to nothing, and Bi's in Bi₂Se₃ by over half."], "caution": "Some of these results are doubtful; see the notes after them.", "structure": {"cell": {"a": 4.782, "b": 21.199, "c": 17.085}, "sites": [["La", "4a", 0, 0.0152, 0], ["La", "4a", 0, 0.033, 0.2626], ["La", "4a", 0, 0.1665, 0.8017], ["La", "4a", 0, 0.1758, 0.4434], ["Mg", "4a", 0, 0.1541, 0.1244], ["Mg", "4a", 0, 0.3025, 0.1207], ["Mg", "4a", 0, 0.3422, 0.7661], ["Mg", "4a", 0, 0.3501, 0.482], ["Mg", "4a", 0, 0.4392, 0.1758], ["Sn", "4a", 0, 0.1123, 0.6186], ["Sn", "4a", 0, 0.224, 0.9809], ["Sn", "4a", 0, 0.2301, 0.2647], ["Sn", "4a", 0, 0.43, 0.627], ["Sn", "4a", 0, 0.4302, 0.9026], ["Sn", "4a", 0, 0.4408, 0.3513]], "relaxed_in": "r²SCAN", "starting_structure": "a calculated one from the Alexandria database"}, "values": {"sites": {"La1": {"Vzz_1e21_V_per_m2": 3.16, "asymmetry": 0.84, "Vzz_axis": "at 20° to its shortest bond (to Sn)", "isotope": "139La", "quadrupole_coupling_size_MHz": 15.7, "highest_NQR_line_MHz": 3.12}, "La2": {"Vzz_1e21_V_per_m2": 6.15, "asymmetry": 0.06, "Vzz_axis": "at 85° to its shortest bond (to Sn)", "isotope": "139La", "quadrupole_coupling_size_MHz": 30.6, "highest_NQR_line_MHz": 6.56}, "La3": {"Vzz_1e21_V_per_m2": -3.89, "asymmetry": 0.87, "Vzz_axis": "at 27° to its shortest bond (to Sn)", "isotope": "139La", "quadrupole_coupling_size_MHz": 19.4, "highest_NQR_line_MHz": 3.81}, "La4": {"Vzz_1e21_V_per_m2": -3.73, "asymmetry": 0.81, "Vzz_axis": "at 39° to its shortest bond (to Sn)", "isotope": "139La", "quadrupole_coupling_size_MHz": 18.6, "highest_NQR_line_MHz": 3.7}, "Mg1": {"Vzz_1e21_V_per_m2": 0.95, "asymmetry": 0.37, "isotope": "25Mg", "quadrupole_coupling_size_MHz": 4.57, "highest_NQR_line_MHz": 1.34}, "Mg2": {"Vzz_1e21_V_per_m2": 0.65, "asymmetry": 0.91, "isotope": "25Mg", "quadrupole_coupling_size_MHz": 3.12, "highest_NQR_line_MHz": 0.838}, "Mg3": {"Vzz_1e21_V_per_m2": 1.1, "asymmetry": 0.31, "isotope": "25Mg", "quadrupole_coupling_size_MHz": 5.3, "highest_NQR_line_MHz": 1.56}, "Mg4": {"Vzz_1e21_V_per_m2": 0.94, "asymmetry": 0.36, "isotope": "25Mg", "quadrupole_coupling_size_MHz": 4.53, "highest_NQR_line_MHz": 1.33}, "Mg5": {"Vzz_1e21_V_per_m2": 0.95, "asymmetry": 0.77, "isotope": "25Mg", "quadrupole_coupling_size_MHz": 4.56, "highest_NQR_line_MHz": 1.25}, "Sn1": {"Vzz_1e21_V_per_m2": -8.3, "asymmetry": 0.18}, "Sn2": {"Vzz_1e21_V_per_m2": 6.3, "asymmetry": 0.61}, "Sn3": {"Vzz_1e21_V_per_m2": 8.16, "asymmetry": 0.04}, "Sn4": {"Vzz_1e21_V_per_m2": 3.72, "asymmetry": 0.05}, "Sn5": {"Vzz_1e21_V_per_m2": 16.0, "asymmetry": 0.44}, "Sn6": {"Vzz_1e21_V_per_m2": 12.3, "asymmetry": 0.57}}}, "ground_state": {"method": "r²SCAN", "program": "dft", "energy_above_hull_meV_per_atom": 0, "magnetic_order": "none"}, "notes_on_the_results": {"notes": ["At Mg1, Mg2, Mg3, Mg4, Mg5, Sn1, Sn2, Sn3, Sn4, Sn5 and Sn6, a coarser mesh of k-points may change the gradient by up to a quarter, or by 0.04 × 10²¹ V/m² where it is small.", "Where the asymmetry is near 1, Vzz's sign and axis say little.", "The remaining notes are on the crystal's structure and ground state.", "The ground state's bands, in r²SCAN, touch or overlap only slightly, and that functional can close a real gap."]}, "run_times": {"this_property": ["r²SCAN single point with electric field gradients, 2 runs (30 atoms): 88 s (144 k-points) and 96 s (80 k-points) on 16 vCPUs (Intel Xeon)."]}}